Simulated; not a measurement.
{"material": "amorphous SiO₂/largely crystalline HfO₂ with an oxide layer of 75% U and 25% Al", "family": "dipole layers between amorphous silica and largely crystalline hafnia", "design": {"dopant": "U", "codopant": "Al", "share": 25}, "added_cations_1e14_per_cm2": {"Al": 1.81, "U": 5.44}, "method": "Learned potentials made this structure. NEP89 quenched the two films, and PET-MAD relaxed them, and then, with every mass set to 25 u, melted the middle of the stack at 5000 K, held it at 3200 K for 4.5 ps, cooled it to 1400 K in 9 ps and then to 100 K, and relaxed it. r²SCAN at 500 eV (PAW, Γ point, dipole correction) then relaxed it for up to 12 steps, towards 0.12 eV/Å. Atoms tagged 0 stayed where the potentials put them, and those tagged 2 moved as one body. The undoped stacks' and crystalline oxides' values were calculated beforehand in the DFT code, with the same PAW files. A threshold shift is the vacuum step of a blank, which is the same stack with a layer of HfO₂, less this stack's.", "check_against_measurements": "This method missed its check: for six elements, differences between mean shifts were 0.32 V off, where 0.25 was allowed and predicting no change gives 0.44. That supports a large change's direction, and not its size. The other quantities are unchecked. Measured with Al alone, in other stacks: +40 mV for each 10¹⁴/cm² (Suarez-Segovia et al., IEEE Electron Device Letters), and +0.12 V for 0.56 nm of its oxide (Zheng et al., IEEE Transactions on Electron Devices, 2022). No measured shift was compared for U.", "limits": "There is no silicon channel, gate metal or fixed charge, and the layer was put at the interface by hand. The potentials have no explicit long-range electrostatics. PET-MAD's energies favour large dipoles more than r²SCAN's do, so it probably exaggerates differences between layers. The slab's free faces can set its gap. The melt's height is fixed by an assumed volume for each oxide, which the added thickness mostly repeats.", "note": "This is one small glass. Its step scatters from glass to glass by 0.6 to 1.2 V, depending on the layer, so only the mean of many is a prediction. A state's shares are as the DFT code divides it among the atoms, and another division would give other shares.", "zero_of_the_shifts": "The blank only adds HfO₂ to HfO₂, which should shift nothing, yet its vacuum step lies 0.26 ± 0.05 V from that of the stack with no layer, for an unknown cause. So the zero of these shifts is unsure by about that much, and those from the blank were mostly more negative than the measured ones. This layer's mean shift is negative from the blank and positive from the stack with no layer, so the calculation doesn't show which way it moves a threshold.", "threshold_shift_of_all_cells_V": {"mean": -0.113, "standard_error": 0.063, "cells": 118, "mean_from_the_stack_with_no_layer": 0.161}, "r2SCAN": {"vacuum_step_hafnia_less_silica_eV": -1.298, "slab_gap_eV": 1.745, "highest_filled_state_shares": {"Si": 0.0, "O": 0.95, "Hf": 0.04, "U": 0.01, "Al": 0.0}, "lowest_empty_state_shares": {"Si": 0.0, "O": 0.1, "Hf": 0.0, "U": 0.9, "Al": 0.0}, "threshold_shift_V": -0.242, "largest_force_left_eV_per_angstrom": 0.239, "dopants": {"Al": {"effective_coordination_number": 3.98, "oxygen_bond_angstrom": 1.763, "share_of_its_oxygens_on_Si": 0.75, "share_of_its_oxygens_on_Hf": 0.0}, "U": {"effective_coordination_number": 3.88, "oxygen_bond_angstrom": 1.964, "share_of_its_oxygens_on_Si": 0.09, "share_of_its_oxygens_on_Hf": 0.48}}, "Si_O_Si_bridges": 42, "oxygens_on_one_Si": 12, "O_O_bonds": 0}, "structure_from_the_learned_potentials": {"cell_angstrom": [10.5, 10.5, 31.0], "elements": "Si O Si O O O O Si Si Si O Si Si O O O O O Si O O O Si Si O O Si O O Si Si O Si O O O O O Si O O Si O O O O O Si Si O O O O Si Si O O O O O O Si Si O O O O Si O Si O O O Hf Hf O Hf Hf O Hf Hf O O O O O O O O O Hf Hf Hf O O O O O O O Hf Hf Hf Hf O O O O Hf O O O Hf O O Hf O O O O O Hf O O O O O Hf O O O O Hf O Hf Hf Hf Hf O O O O O Hf O O O U O O U O O O O U O O O O O O U O O O U O Al O O Al U", "tags": "11111001000011011001110101010110000100111000010100101100000111001011101122211121121121111122211112121112121211111212221211212212111211111211122111111111111111111111111111111", "positions_angstrom": [[6.613, 6.66, 10.114], [9.024, 9.289, 12.352], [2.332, 5.398, 12.038], [0.209, 0.808, 12.449], [7.108, 0.25, 9.93], [4.228, 0.771, 6.308], [3.615, 0.023, 8.663], [0.365, 5.32, 9.982], [8.544, 1.323, 6.424], [1.654, 8.799, 6.929], [7.317, 7.693, 6.406], [6.32, 3.353, 6.46], [9.746, 6.461, 14.263], [7.64, 3.262, 10.008], [10.498, 6.438, 8.85], [2.757, 6.49, 13.116], [9.541, 4.77, 10.649], [3.289, 8.769, 6.759], [4.272, 9.977, 7.278], [5.806, 10.454, 12.328], [1.555, 9.049, 12.035], [4.04, 3.83, 18.764], [1.027, 1.058, 6.14], [6.109, 3.059, 9.503], [3.034, 5.487, 8.325], [5.571, 2.082, 10.712], [7.544, 6.204, 7.048], [6.971, 5.435, 11.113], [8.376, 9.32, 8.289], [6.552, 0.902, 11.3], [8.119, 4.301, 11.169], [3.107, 3.1, 7.434], [0.102, 6.146, 7.27], [7.594, 2.522, 5.876], [7.888, 10.376, 6.008], [8.282, 3.762, 12.678], [9.104, 5.886, 6.741], [1.35, 9.315, 8.47], [1.615, 0.144, 11.917], [9.706, 0.185, 10.256], [1.182, 6.099, 11.119], [2.081, 4.222, 7.97], [1.308, 1.248, 7.745], [0.946, 4.78, 6.962], [2.177, 1.953, 5.362], [1.794, 4.017, 12.663], [8.712, 1.345, 8.069], [3.016, 10.472, 14.457], [7.343, 9.203, 7.009], [6.665, 4.953, 6.468], [2.334, 9.032, 17.727], [1.139, 9.95, 5.881], [2.675, 0.71, 13.029], [4.111, 5.493, 9.595], [8.544, 0.18, 9.193], [5.803, 9.532, 7.4], [6.145, 2.661, 7.939], [0.892, 7.412, 6.62], [7.179, 6.339, 8.627], [8.982, 6.737, 12.824], [1.211, 4.039, 9.354], [9.337, 0.272, 11.842], [2.012, 0.276, 8.857], [4.918, 3.121, 5.624], [1.894, 4.924, 17.122], [10.025, 1.533, 5.78], [1.887, 0.687, 10.408], [8.047, 8.011, 12.403], [5.201, 4.354, 9.339], [3.613, 2.255, 6.134], [5.003, 6.847, 9.842], [4.525, 0.535, 14.69], [1.958, 9.846, 23.79], [8.964, 8.174, 24.92], [0.224, 5.738, 23.312], [0.197, 3.782, 22.377], [8.951, 2.873, 22.729], [8.796, 0.186, 16.999], [8.973, 4.748, 23.817], [6.025, 9.083, 17.711], [5.336, 7.783, 21.012], [7.214, 6.929, 25.048], [7.311, 4.386, 15.177], [7.184, 1.312, 22.505], [5.462, 1.782, 24.494], [0.425, 8.874, 20.891], [5.311, 1.884, 20.681], [3.425, 8.866, 21.006], [10.23, 4.894, 14.481], [5.753, 9.832, 20.82], [3.705, 0.447, 24.327], [7.206, 0.446, 24.338], [5.461, 8.183, 24.913], [3.55, 1.185, 22.442], [4.727, 4.78, 15.092], [6.455, 6.608, 16.841], [8.586, 6.76, 15.351], [3.716, 9.369, 25.63], [2.132, 2.993, 20.614], [8.964, 1.778, 24.51], [10.393, 0.35, 20.627], [5.298, 2.299, 18.44], [3.85, 0.289, 20.623], [3.724, 5.741, 23.31], [3.76, 6.357, 21.358], [1.963, 1.782, 24.492], [7.216, 3.861, 22.236], [1.953, 7.275, 23.113], [9.007, 3.088, 18.624], [3.765, 3.783, 22.408], [5.271, 2.448, 16.525], [8.906, 7.162, 19.288], [1.977, 2.892, 22.724], [5.474, 4.755, 23.807], [0.201, 6.37, 21.396], [0.203, 0.444, 24.337], [5.455, 7.274, 23.108], [3.714, 6.927, 25.051], [8.856, 2.297, 16.76], [0.21, 9.364, 25.638], [5.474, 7.782, 19.039], [7.193, 0.871, 20.458], [7.204, 9.367, 25.638], [7.168, 6.812, 21.411], [1.973, 4.752, 23.808], [0.214, 6.923, 25.057], [8.559, 9.821, 20.757], [7.229, 5.739, 23.31], [5.638, 6.349, 13.313], [7.952, 8.819, 17.345], [9.825, 0.917, 18.721], [5.463, 9.847, 23.778], [6.328, 10.181, 14.262], [8.995, 2.058, 20.775], [8.561, 6.678, 17.443], [9.084, 7.784, 21.059], [5.496, 2.86, 22.707], [1.96, 8.178, 24.918], [0.139, 4.143, 19.258], [5.638, 8.918, 15.751], [0.311, 1.194, 22.444], [8.967, 7.271, 23.112], [8.958, 9.842, 23.792], [1.945, 7.448, 20.937], [2.526, 3.227, 15.05], [2.102, 6.526, 19.141], [0.072, 10.07, 16.64], [4.418, 2.882, 14.662], [6.789, 0.372, 18.358], [1.625, 2.265, 17.786], [2.076, 4.162, 19.02], [6.116, 2.408, 13.934], [10.246, 2.393, 14.375], [7.132, 2.712, 19.179], [4.086, 0.619, 18.568], [8.478, 3.071, 14.667], [3.509, 5.034, 11.006], [2.831, 8.894, 14.483], [8.52, 4.772, 17.75], [7.305, 7.883, 10.951], [3.713, 6.941, 16.409], [2.267, 0.682, 15.69], [6.017, 6.565, 15.017], [0.566, 7.38, 14.426], [0.125, 7.074, 17.172], [1.826, 0.385, 19.92], [1.781, 0.383, 17.687], [8.021, 1.207, 12.104], [1.023, 3.667, 14.152], [7.86, 0.53, 15.176], [7.063, 8.37, 13.659], [1.869, 7.955, 13.354], [1.963, 7.012, 16.868]]}, "structure_after_r2SCAN": {"cell_angstrom": [10.5, 10.5, 31.0], "elements": "Si O Si O O O O Si Si Si O Si Si O O O O O Si O O O Si Si O O Si O O Si Si O Si O O O O O Si O O Si O O O O O Si Si O O O O Si Si O O O O O O Si Si O O O O Si O Si O O O Hf Hf O Hf Hf O Hf Hf O O O O O O O O O Hf Hf Hf O O O O O O O Hf Hf Hf Hf O O O O Hf O O O Hf O O Hf O O O O O Hf O O O O O Hf O O O O Hf O Hf Hf Hf Hf O O O O O Hf O O O U O O U O O O O U O O O O O O U O O O U O Al O O Al U", "tags": "11111001000011011001110101010110000100111000010100101100000111001011101122211121121121111122211112121112121211111212221211212212111211111211122111111111111111111111111111111", "positions_angstrom": [[6.587, 6.754, 10.074], [8.878, 9.466, 12.428], [2.321, 5.66, 12.111], [0.065, 1.052, 12.414], [7.087, 0.254, 9.909], [4.228, 0.771, 6.308], [3.615, 0.023, 8.663], [0.336, 5.319, 9.995], [8.544, 1.323, 6.424], [1.654, 8.799, 6.929], [7.317, 7.693, 6.406], [6.32, 3.353, 6.46], [9.536, 6.688, 14.267], [7.547, 3.313, 10.024], [10.498, 6.438, 8.85], [2.69, 6.871, 13.077], [9.515, 4.73, 10.651], [3.289, 8.769, 6.759], [4.272, 9.977, 7.278], [5.648, 10.556, 12.276], [1.398, 9.281, 12.117], [3.465, 4.542, 18.73], [1.027, 1.058, 6.14], [6.036, 3.092, 9.481], [3.034, 5.487, 8.325], [5.459, 2.073, 10.607], [7.544, 6.204, 7.048], [6.961, 5.55, 11.079], [8.376, 9.32, 8.289], [6.449, 0.938, 11.222], [8.047, 4.372, 11.14], [3.107, 3.1, 7.434], [0.102, 6.146, 7.27], [7.594, 2.522, 5.876], [7.888, 10.376, 6.008], [8.123, 3.868, 12.681], [9.104, 5.886, 6.741], [1.35, 9.315, 8.47], [1.488, 0.365, 11.936], [9.661, 0.21, 10.296], [1.059, 6.099, 11.203], [2.081, 4.222, 7.97], [1.308, 1.248, 7.745], [0.946, 4.78, 6.962], [2.177, 1.953, 5.362], [1.955, 4.316, 12.976], [8.712, 1.345, 8.069], [2.818, 10.82, 14.563], [7.343, 9.203, 7.009], [6.665, 4.953, 6.468], [1.825, 9.685, 17.838], [1.139, 9.95, 5.881], [2.475, 0.992, 13.092], [4.08, 5.563, 9.604], [8.544, 0.18, 9.193], [5.803, 9.532, 7.4], [6.145, 2.661, 7.939], [0.892, 7.412, 6.62], [7.179, 6.339, 8.627], [8.85, 6.922, 12.801], [1.219, 4.064, 9.374], [9.215, 0.42, 11.851], [2.012, 0.276, 8.857], [4.918, 3.121, 5.624], [1.291, 5.547, 17.194], [10.025, 1.533, 5.78], [1.848, 0.765, 10.397], [7.904, 8.18, 12.376], [5.121, 4.379, 9.38], [3.613, 2.255, 6.134], [4.983, 6.916, 9.783], [4.366, 0.804, 14.692], [1.337, 10.419, 23.807], [8.343, 8.748, 24.938], [-0.396, 6.311, 23.329], [-0.42, 4.347, 22.393], [8.326, 3.431, 22.731], [8.235, 0.576, 17.036], [8.352, 5.322, 23.835], [5.7, 9.119, 17.56], [4.695, 8.373, 21.053], [6.594, 7.503, 25.065], [7.073, 4.572, 15.171], [6.574, 1.858, 22.485], [4.841, 2.356, 24.512], [-0.21, 9.431, 20.972], [4.73, 2.496, 20.642], [2.784, 9.475, 20.978], [9.968, 5.112, 14.46], [5.072, 10.436, 20.85], [3.084, 1.02, 24.344], [6.585, 1.02, 24.356], [4.84, 8.756, 24.931], [2.949, 1.772, 22.451], [4.385, 5.338, 15.242], [6.193, 7.01, 16.887], [8.341, 6.95, 15.328], [3.096, 9.942, 25.648], [1.584, 3.538, 20.614], [8.344, 2.352, 24.528], [9.774, 0.867, 20.681], [4.64, 2.992, 18.45], [3.201, 0.921, 20.623], [3.104, 6.315, 23.328], [3.132, 6.95, 21.386], [1.343, 2.356, 24.51], [6.599, 4.43, 22.243], [1.332, 7.849, 23.131], [8.526, 3.486, 18.661], [3.15, 4.36, 22.433], [4.759, 2.926, 16.501], [8.276, 7.669, 19.289], [1.361, 3.472, 22.757], [4.854, 5.328, 23.825], [-0.418, 6.932, 21.409], [-0.417, 1.018, 24.355], [4.834, 7.848, 23.125], [3.093, 7.501, 25.068], [8.461, 2.72, 16.712], [-0.411, 9.938, 25.656], [5.017, 8.233, 19.137], [6.55, 1.309, 20.396], [6.583, 9.941, 25.656], [6.552, 7.386, 21.453], [1.353, 5.326, 23.826], [-0.406, 7.497, 25.074], [7.925, 10.331, 20.803], [6.609, 6.312, 23.327], [5.707, 6.271, 13.268], [7.667, 9.13, 17.104], [9.204, 1.317, 18.741], [4.842, 10.421, 23.796], [6.053, 10.324, 14.203], [8.395, 2.616, 20.743], [8.271, 7.059, 17.458], [8.445, 8.304, 21.079], [4.886, 3.424, 22.713], [1.34, 8.751, 24.936], [-0.439, 4.679, 19.385], [5.285, 9.01, 15.556], [-0.321, 1.768, 22.462], [8.346, 7.845, 23.13], [8.337, 10.415, 23.81], [1.326, 8.051, 21.004], [2.145, 3.731, 15.414], [1.501, 7.095, 19.198], [-0.385, 10.738, 16.574], [3.894, 3.359, 14.687], [6.307, 0.445, 18.276], [0.828, 2.889, 17.777], [1.466, 4.742, 19.057], [5.411, 3.112, 13.722], [10.102, 2.65, 14.425], [6.603, 2.959, 18.966], [3.34, 1.47, 18.612], [8.274, 3.266, 14.66], [3.46, 5.25, 11.057], [2.466, 9.261, 14.672], [8.067, 5.162, 17.802], [7.23, 8.013, 10.9], [3.35, 7.547, 16.894], [2.149, 1.167, 15.77], [5.88, 6.732, 14.962], [0.385, 7.559, 14.466], [-0.291, 7.78, 17.195], [1.17, 0.96, 19.936], [1.202, 1.014, 17.685], [7.871, 1.331, 12.058], [0.809, 3.982, 14.263], [7.428, 0.933, 15.124], [6.858, 8.494, 13.59], [1.696, 8.235, 13.459], [1.559, 7.648, 17.01]]}, "run_times": ["melt and quench of 2 cells with the learned potential PET-MAD, 64 runs (173 atoms): 2,999 to 6,741 s each on 4 vCPUs (AMD EPYC, Intel Xeon).", "r²SCAN relaxation, 126 runs (173 atoms): 633 to 6,068 s each on 16 vCPUs (AMD EPYC, Intel Xeon).", "HSE06 single point, 4 runs (173 atoms): 687 to 966 s each on 16 vCPUs (AMD EPYC, Intel Xeon)."]}